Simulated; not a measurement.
{"material": "Co(0001) on HfSi(210) (FeB structure)", "family": "metal films on ceramics with which they would react", "design": {"metal": "Co(0001)", "substrate": "HfSi(210)"}, "interface": "Co(0001) on HfSi(210) (FeB structure)", "metal_structure": "hcp", "model": "A clean film on a clean face, at 0 K. It is strained to a common cell with at least six of its atoms to a layer, and never to a smaller one or a multiple of that, even where the two lattices match, so it usually meets the face at many different sites. The work of adhesion is the work to part them, or twice the metal's surface energy if that is less. The contact angle follows from it by the Young–Dupré equation.", "method": "r²SCAN+rVV10 with PAW at 450 eV, in the DFT code. The learned potential PET-MAD searched for the face's reconstruction and the film's placing, and DFT relaxed the lowest that it found, with the ceramic's lower half held and the film's outer layers rigid. There is no dipole correction. Each material's crystal and surface energy, and an insulator's band edges, were calculated once beforehand, and aren't among this design's timed runs.", "check_against_measurements": {"summary": "This method failed its check. On 45 pairs that would react, changes in the work of adhesion were 1.3 J/m² from those of liquid drops, mostly read at second hand, where 0.45 was allowed and predicting none gives 0.94. Under half of the large changes had the right sign. The drops' works were divided by 0.78, for temperature. A real drop lies on the products of its reaction, while this film lies on the unreacted crystal. The angle was not scored, and the height and any barrier are unchecked.", "properties": {}}, "warnings": ["The pair was screened for reactions by a potential with no spin, which can miss this metal's."], "work_of_adhesion_J_per_m2": 3.59, "work_to_part_J_per_m2": 3.59, "work_to_part_before_sides_relax_J_per_m2": 3.94, "work_to_part_by_PET_MAD_J_per_m2": 4.29, "given_back_as_sides_relax_J_per_m2": {"film": 0.24, "ceramic": 0.11}, "contact_angle_degrees": 66, "metal_surface_energy_J_per_m2": 2.55, "ceramic_surface_energy_mean_of_both_faces_J_per_m2": 1.83, "first_layer_above_highest_ceramic_atom_angstrom": 1.82, "first_layer_to_nearest_ceramic_atom": {"Co–Si": {"least_angstrom": 2.2, "mean_angstrom": 2.57, "film_atoms": 20, "film_atoms_near_the_least": 12, "near_means_within_angstrom": 0.35}, "Co–Hf": {"least_angstrom": 2.48, "mean_angstrom": 2.8, "film_atoms": 20, "film_atoms_near_the_least": 13, "near_means_within_angstrom": 0.35}}, "in_the_top_angstrom_of_a_cell_of_the_bare_face": "4 Si and 4 Hf", "area_angstrom2": 106.2, "film_principal_strains": [0.0581, -0.0463], "angle_as_laid_between_film_shortest_in_plane_bond_and_face_shortest_repeat_degrees": 0.0, "k_mesh": [5, 2, 1], "crystals": ["HfSi is indexed in Pnma, with a = 6.851 Å, b = 3.763 Å, c = 5.215 Å, as DFT relaxed it. It started from the Crystallography Open Database's entry 1538648, which PET-MAD relaxed first."], "structure_relaxed_by_PET_MAD": {"cell_angstrom": [[0.0, 5.215, 0.0], [-20.356, 0.0, 0.0], [0.0, 0.0, 27.184]], "elements": ["Si", "Si", "Si", "Si", "Hf", "Hf", "Hf", "Hf", "Hf", "Hf", "Hf", "Hf", "Si", "Si", "Si", "Si", "Si", "Si", "Si", "Si", "Hf", "Hf", "Hf", "Hf", "Hf", "Hf", "Hf", "Hf", "Si", "Si", "Si", "Si", "Si", "Si", "Si", "Si", "Hf", "Hf", "Hf", "Hf", "Hf", "Hf", "Hf", "Hf", "Si", "Si", "Si", "Si", "Si", "Si", "Si", "Si", "Hf", "Hf", "Hf", "Hf", "Hf", "Hf", "Hf", "Hf", "Si", "Si", "Si", "Si", "Co", "Co", "Co", "Co", "Co", "Co", "Co", "Co", "Co", "Co", "Co", "Co", "Co", "Co", "Co", "Co", "Co", "Co", "Co", "Co", "Co", "Co", "Co", "Co", "Co", "Co", "Co", "Co", "Co", "Co", "Co", "Co", "Co", "Co", "Co", "Co", "Co", "Co", "Co", "Co", "Co", "Co", "Co", "Co", "Co", "Co", "Co", "Co", "Co", "Co", "Co", "Co", "Co", "Co", "Co", "Co", "Co", "Co", "Co", "Co", "Co", "Co", "Co", "Co", "Co", "Co", "Co", "Co", "Co", "Co", "Co", "Co", "Co", "Co", "Co", "Co", "Co", "Co", "Co", "Co"], "positions_angstrom": [[-3.288, 1.847, 5.501], [-13.466, 1.847, 5.501], [-8.377, 0.76, 5.5], [-18.555, 0.76, 5.5], [-0.654, 1.968, 5.914], [-10.832, 1.968, 5.914], [-5.743, 0.638, 5.914], [-15.921, 0.638, 5.914], [-2.696, 4.55, 6.354], [-12.874, 4.55, 6.354], [-7.785, 3.272, 6.354], [-17.963, 3.272, 6.354], [-5.093, 3.299, 6.201], [-15.271, 3.299, 6.201], [-10.182, 4.522, 6.202], [-0.004, 4.522, 6.202], [-6.068, 1.926, 8.158], [-16.246, 1.926, 8.158], [-0.979, 0.681, 8.158], [-11.157, 0.681, 8.158], [-8.472, 0.647, 8.307], [-18.65, 0.647, 8.307], [-3.383, 1.96, 8.307], [-13.561, 1.96, 8.307], [-5.453, 4.559, 8.819], [-15.63, 4.559, 8.819], [-0.364, 3.264, 8.819], [-10.542, 3.264, 8.819], [-7.851, 3.334, 8.979], [-18.029, 3.334, 8.979], [-2.762, 4.489, 8.979], [-12.94, 4.489, 8.979], [-8.778, 1.843, 10.665], [-18.968, 1.9, 10.661], [-3.706, 0.756, 10.682], [-13.874, 0.704, 10.696], [-1.026, 0.698, 10.821], [-11.185, 0.598, 10.883], [-6.102, 1.977, 10.882], [-16.286, 1.957, 10.868], [-8.154, 4.525, 11.402], [-18.331, 4.584, 11.395], [-3.073, 3.318, 11.402], [-13.237, 3.215, 11.395], [-0.374, 3.334, 11.445], [-10.548, 3.192, 11.486], [-5.467, 4.603, 11.531], [-15.635, 4.516, 11.529], [-1.321, 2.064, 13.288], [-11.389, 1.747, 13.849], [-6.368, 0.61, 13.713], [-16.628, 0.684, 13.35], [-3.701, 0.858, 13.432], [-13.877, 0.549, 13.444], [-8.737, 1.83, 13.359], [-19.033, 1.975, 13.365], [-0.713, 4.727, 13.664], [-10.861, 4.428, 13.745], [-5.708, 3.189, 13.743], [-16.023, 3.231, 13.879], [-3.026, 3.579, 14.106], [-13.303, 3.163, 14.079], [-8.207, 4.336, 14.099], [-18.517, 4.54, 14.096], [-19.894, 3.055, 15.683], [-19.818, 5.594, 15.763], [-21.998, 4.157, 15.906], [-24.109, 2.78, 15.933], [-21.989, 6.798, 15.612], [-24.006, 5.41, 15.914], [-26.118, 4.361, 15.88], [-28.069, 2.879, 15.783], [-26.05, 6.752, 15.82], [-28.13, 5.716, 15.786], [-30.039, 4.26, 15.938], [-32.171, 3.021, 15.829], [-30.197, 6.864, 15.749], [-32.216, 5.605, 15.802], [-34.291, 4.385, 15.823], [-36.139, 2.914, 16.217], [-34.213, 6.895, 15.813], [-36.23, 5.689, 15.525], [-38.074, 4.207, 16.037], [-38.185, 6.955, 15.764], [-19.338, 4.257, 17.753], [-19.312, 6.894, 17.717], [-21.333, 5.577, 17.712], [-23.398, 4.184, 17.814], [-21.341, 2.875, 17.711], [-23.364, 6.79, 17.759], [-25.414, 5.56, 17.809], [-27.523, 4.27, 17.754], [-25.485, 2.953, 17.784], [-27.444, 6.856, 17.774], [-29.519, 5.622, 17.758], [-31.539, 4.269, 17.777], [-29.502, 2.877, 17.752], [-31.571, 6.874, 17.766], [-33.553, 5.559, 17.772], [-35.626, 4.366, 17.804], [-33.618, 2.987, 17.768], [-35.562, 6.724, 17.808], [-37.642, 5.632, 17.761], [-37.656, 2.88, 17.866], [-19.951, 2.947, 19.68], [-19.951, 5.555, 19.68], [-21.986, 4.251, 19.68], [-24.022, 2.947, 19.68], [-21.986, 6.858, 19.68], [-24.022, 5.555, 19.68], [-26.058, 4.251, 19.68], [-28.093, 2.947, 19.68], [-26.058, 6.858, 19.68], [-28.093, 5.555, 19.68], [-30.129, 4.251, 19.68], [-32.164, 2.947, 19.68], [-30.129, 6.858, 19.68], [-32.164, 5.555, 19.68], [-34.2, 4.251, 19.68], [-36.236, 2.947, 19.68], [-34.2, 6.858, 19.68], [-36.236, 5.555, 19.68], [-38.271, 4.251, 19.68], [-38.271, 6.858, 19.68], [-19.272, 4.251, 21.684], [-19.272, 6.859, 21.684], [-21.308, 5.555, 21.684], [-23.344, 4.251, 21.684], [-21.308, 2.947, 21.684], [-23.344, 6.859, 21.684], [-25.379, 5.555, 21.684], [-27.415, 4.251, 21.684], [-25.379, 2.947, 21.684], [-27.415, 6.859, 21.684], [-29.45, 5.555, 21.684], [-31.486, 4.251, 21.684], [-29.45, 2.947, 21.684], [-31.486, 6.859, 21.684], [-33.521, 5.555, 21.684], [-35.557, 4.251, 21.684], [-33.521, 2.947, 21.684], [-35.557, 6.859, 21.684], [-37.593, 5.555, 21.684], [-37.593, 2.947, 21.684]]}, "structure_relaxed_by_DFT": {"cell_angstrom": [[0.0, 5.215, 0.0], [-20.356, 0.0, 0.0], [0.0, 0.0, 27.184]], "elements": ["Si", "Si", "Si", "Si", "Hf", "Hf", "Hf", "Hf", "Hf", "Hf", "Hf", "Hf", "Si", "Si", "Si", "Si", "Si", "Si", "Si", "Si", "Hf", "Hf", "Hf", "Hf", "Hf", "Hf", "Hf", "Hf", "Si", "Si", "Si", "Si", "Si", "Si", "Si", "Si", "Hf", "Hf", "Hf", "Hf", "Hf", "Hf", "Hf", "Hf", "Si", "Si", "Si", "Si", "Si", "Si", "Si", "Si", "Hf", "Hf", "Hf", "Hf", "Hf", "Hf", "Hf", "Hf", "Si", "Si", "Si", "Si", "Co", "Co", "Co", "Co", "Co", "Co", "Co", "Co", "Co", "Co", "Co", "Co", "Co", "Co", "Co", "Co", "Co", "Co", "Co", "Co", "Co", "Co", "Co", "Co", "Co", "Co", "Co", "Co", "Co", "Co", "Co", "Co", "Co", "Co", "Co", "Co", "Co", "Co", "Co", "Co", "Co", "Co", "Co", "Co", "Co", "Co", "Co", "Co", "Co", "Co", "Co", "Co", "Co", "Co", "Co", "Co", "Co", "Co", "Co", "Co", "Co", "Co", "Co", "Co", "Co", "Co", "Co", "Co", "Co", "Co", "Co", "Co", "Co", "Co", "Co", "Co", "Co", "Co", "Co", "Co"], "positions_angstrom": [[-3.288, 1.847, 5.501], [-13.466, 1.847, 5.501], [-8.377, 0.76, 5.5], [-18.555, 0.76, 5.5], [-0.654, 1.968, 5.914], [-10.832, 1.968, 5.914], [-5.743, 0.638, 5.914], [-15.921, 0.638, 5.914], [-2.696, 4.55, 6.354], [-12.874, 4.55, 6.354], [-7.785, 3.272, 6.354], [-17.963, 3.272, 6.354], [-5.093, 3.299, 6.201], [-15.271, 3.299, 6.201], [-10.182, 4.522, 6.202], [-0.004, 4.522, 6.202], [-6.068, 1.926, 8.158], [-16.246, 1.926, 8.158], [-0.979, 0.681, 8.158], [-11.157, 0.681, 8.158], [-8.472, 0.647, 8.307], [-18.65, 0.647, 8.307], [-3.383, 1.96, 8.307], [-13.561, 1.96, 8.307], [-5.453, 4.559, 8.819], [-15.63, 4.559, 8.819], [-0.364, 3.264, 8.819], [-10.542, 3.264, 8.819], [-7.851, 3.334, 8.979], [-18.029, 3.334, 8.979], [-2.762, 4.489, 8.979], [-12.94, 4.489, 8.979], [-8.825, 1.847, 10.679], [-18.999, 1.883, 10.673], [-3.744, 0.763, 10.677], [-13.907, 0.714, 10.696], [-1.065, 0.696, 10.84], [-11.229, 0.616, 10.888], [-6.15, 1.97, 10.89], [-16.32, 1.933, 10.869], [-8.206, 4.534, 11.384], [-18.378, 4.573, 11.388], [-3.125, 3.316, 11.384], [-13.289, 3.226, 11.373], [-0.424, 3.343, 11.454], [-10.604, 3.226, 11.484], [-5.519, 4.57, 11.497], [-15.693, 4.5, 11.508], [-1.413, 2.028, 13.256], [-11.517, 1.777, 13.618], [-6.47, 0.665, 13.491], [-16.696, 0.691, 13.352], [-3.807, 0.819, 13.38], [-13.968, 0.545, 13.406], [-8.848, 1.871, 13.366], [-19.116, 1.97, 13.358], [-0.793, 4.689, 13.682], [-10.941, 4.458, 13.73], [-5.801, 3.23, 13.722], [-16.083, 3.242, 13.8], [-3.138, 3.537, 14.108], [-13.389, 3.18, 14.069], [-8.283, 4.371, 14.08], [-18.564, 4.536, 14.092], [-19.918, 2.952, 15.85], [-19.868, 5.537, 15.926], [-22.028, 4.125, 16.018], [-24.121, 2.719, 16.055], [-21.959, 6.769, 15.683], [-23.992, 5.373, 15.96], [-26.072, 4.248, 16.042], [-28.093, 2.881, 15.907], [-26.085, 6.714, 15.841], [-28.135, 5.594, 15.939], [-30.095, 4.156, 16.01], [-32.176, 2.916, 15.913], [-30.229, 6.758, 15.858], [-32.264, 5.533, 15.923], [-34.292, 4.282, 15.97], [-36.223, 2.862, 16.237], [-34.248, 6.874, 15.926], [-36.232, 5.554, 15.607], [-38.15, 4.137, 16.115], [-38.213, 6.784, 15.835], [-19.974, 4.177, 17.936], [-19.968, 6.818, 17.919], [-21.981, 5.503, 17.909], [-24.033, 4.14, 17.999], [-22.007, 2.832, 17.952], [-24.025, 6.73, 18.012], [-26.069, 5.5, 18.019], [-28.102, 4.191, 17.935], [-26.068, 2.84, 17.922], [-28.106, 6.805, 17.971], [-30.143, 5.509, 17.948], [-32.161, 4.196, 17.927], [-30.136, 2.859, 17.956], [-32.176, 6.82, 17.968], [-34.167, 5.521, 17.982], [-36.251, 4.297, 17.968], [-34.221, 2.91, 17.992], [-36.236, 6.71, 18.012], [-38.332, 5.513, 17.984], [-38.271, 2.839, 18.006], [-19.806, 2.876, 19.992], [-19.806, 5.484, 19.992], [-21.842, 4.18, 19.992], [-23.878, 2.876, 19.992], [-21.842, 6.788, 19.992], [-23.878, 5.484, 19.992], [-25.913, 4.18, 19.992], [-27.949, 2.876, 19.992], [-25.913, 6.788, 19.992], [-27.949, 5.484, 19.992], [-29.984, 4.18, 19.992], [-32.02, 2.876, 19.992], [-29.984, 6.788, 19.992], [-32.02, 5.484, 19.992], [-34.056, 4.18, 19.992], [-36.091, 2.876, 19.992], [-34.056, 6.788, 19.992], [-36.091, 5.484, 19.992], [-38.127, 4.18, 19.992], [-38.127, 6.788, 19.992], [-19.128, 4.18, 21.996], [-19.128, 6.788, 21.996], [-21.164, 5.484, 21.996], [-23.199, 4.18, 21.996], [-21.164, 2.876, 21.996], [-23.199, 6.788, 21.996], [-25.235, 5.484, 21.996], [-27.27, 4.18, 21.996], [-25.235, 2.876, 21.996], [-27.27, 6.788, 21.996], [-29.306, 5.484, 21.996], [-31.342, 4.18, 21.996], [-29.306, 2.876, 21.996], [-31.342, 6.788, 21.996], [-33.377, 5.484, 21.996], [-35.413, 4.18, 21.996], [-33.377, 2.876, 21.996], [-35.413, 6.788, 21.996], [-37.448, 5.484, 21.996], [-37.448, 2.876, 21.996]]}, "notes_on_the_results": {"warnings": ["By PET-MAD's energies of known phases, these two would react, by 0.45 eV an atom. This is their contact before any new phase has grown."]}, "run_times": ["search of a film's placings with PET-MAD (144 atoms): 90 s on 16 vCPUs (Intel Xeon).", "r²SCAN+rVV10 relaxation of a slab (144 atoms): 4,689 s on 60 vCPUs (Intel Xeon).", "r²SCAN+rVV10 relaxation of a slab, 6 runs (64 to 80 atoms): 85 to 4,877 s each on 16 vCPUs (AMD EPYC)."]}